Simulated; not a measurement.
{"formula": "SrCu2AlSe4", "space_group": "I-42m", "property": "orbital make-up of the electronic states", "method": {"name": "r²SCAN, with Löwdin's projections of the states", "program": "our DFT code", "known_error": "In our tests on 61 crystals, our DFT code and VASP agreed within 0.05 eV on a centre and 1 point on a share nine times in ten, but another choice of orbitals often changes a share by 10 to 60% of itself, and typically moves a centre by 0.1 eV, or by 0.3 for an early metal's d and 0.7 for a metal's p."}, "notes": ["Our DFT code projects the states on free atoms' orbitals, made orthogonal by Löwdin's method, and our own script averages over energy, so counts and shares are approximate.", "A shell's centre is the mean energy of the middle 80% of its filled states, over all its element's atoms, and its marks are the means around their 10% and 90% points. Its count includes its share of the bonds, so a formally empty shell has one too.", "Energies are from the Fermi level, and states are counted down to −12 eV, or −17 for Al 3p and Se 4p. A shell may have gaps between its marks, so its centre is a mean and needn't be a level. Weight in a distant band can pull a mark far out, and the centre too.", "Densities of states are of both spins, and are converged to about 5%, except beside narrow peaks and in dips. Those at the Fermi level are averaged over about 0.1 eV, so beside a steep edge they take in its tail.", "The rest of the states lies in shells that aren't named, such as most elements' outer s, or in no orbital, as between the atoms. Most metals' empty p shells aren't projected on, so their neighbours' counts and shares take in part of that weight.", "The empty d shell of Sr is projected on for the shares, and not for the counts.", "The d shell of Sr is wide enough to take in part of the neighbours' states, so its weight at the Fermi level can be too high.", "These states are calculated without spin–orbit coupling, which would split Se 4p."], "structure": {"cell": {"a": 6.708, "c": 8.083}, "sites": [["Sr", "2a", 0, 0, 0], ["Cu", "4d", 0, 0.5, 0.25], ["Al", "2b", 0, 0, 0.5], ["Se", "8i", 0.2043, 0.2043, 0.328]], "relaxed_in": "r²SCAN", "starting_structure": "a calculated one from the Alexandria database"}, "values": {"filled_shells": {"Cu 3d": {"electrons_per_atom": 9.7, "centre_eV": -2.17, "lower_mark_eV": -3.5, "upper_mark_eV": -1.1}, "Al 3p": {"electrons_per_atom": 1.7, "centre_eV": null, "lower_mark_eV": null, "upper_mark_eV": -1.9}, "Se 4p": {"electrons_per_atom": 4.9, "centre_eV": -3.0, "lower_mark_eV": -5.2, "upper_mark_eV": -0.9}}, "states_at_the_fermi_level_per_eV_per_atom": 0.45, "mean_states_per_eV_per_atom_in_ranges_from_the_fermi_level": {"−1.5 to 0 eV": 0.6, "−0.3 to 0 eV": 0.37, "0 to 0.3 eV": 0.34, "0 to 1.5 eV": 0.085}, "shares_at_the_fermi_level_percent": {"Se 4p": 54, "Cu 3d": 36, "Sr 4d": 2, "Al 3p": 2, "the rest": 6}, "states_at_the_fermi_level_per_eV_per_atom_of_its_element": {"Sr 4d": 0.083, "Cu 3d": 0.66, "Al 3p": 0.057, "Se 4p": 0.49}}, "ground_state": {"method": "r²SCAN", "program": "our DFT code", "energy_above_hull_meV_per_atom": 69, "magnetic_order": "none"}, "notes_on_the_results": {"notes": ["Part of Al 3p lies far down, among the s bands, which pull its lower mark down to −13.2 eV, and can pull its centre too, which comes out at −6.70 eV, so neither is given as a value.", "Within 1.5 eV of the Fermi level the density of states, per eV and atom and averaged over about 0.1 eV, is highest (1.08) at −1.30 eV. Unaveraged, it is under 0.002, as in a gap or a very light band, from about +0.78 to +1.63 eV."]}, "run_times": {"this_property": ["Our DFT code, r²SCAN single point with density of states, 2 runs (8 atoms, 8×8×8 k-mesh, 14×14×14 k-mesh for the density of states): 29 to 37 s each on 16 vCPUs (AMD EPYC).", "Of these, the runs added for the analysis of the shells (methods run: r²SCAN) used 7.7 vCPU-minutes.", "Of these, the runs added for the analysis of the Fermi level (methods run: r²SCAN) used 9.9 vCPU-minutes.", "A calculation may also rest on runs that weren't added for it."]}}